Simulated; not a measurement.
{"formula": "BaCu6Ge2S8", "space_group": "Pbcm", "property": "point defect", "of": {"defect": "Cu vacancy", "site": ["Cu", "8e", 0.4424, 0.5926, 0.5469]}, "method": {"name": "r²SCAN supercell at one k-point, searched from several starting structures in PBEsol, corrected for its size, and set against HSE06's band edges", "program": "VASP 6.6.1, with our DFT code for the band edges and the permittivity, and pydefect 0.10.1 for the correction"}, "notes": ["The remaining notes are on the crystal's structure and ground state.", "r²SCAN puts Cu's and Ag's filled d levels too high, so such a compound's gap is typically 0.6 to 1.1 eV too narrow, and can close."], "structure": {"cell": {"a": 6.109, "b": 11.979, "c": 17.485}, "sites": [["Ba", "4d", 0.0693, 0.2281, 0.25], ["Cu", "8e", 0.0517, 0.0042, 0.6285], ["Cu", "8e", 0.4424, 0.5926, 0.5469], ["Cu", "8e", 0.4924, 0.2059, 0.1247], ["Ge", "4c", 0.0082, 0.25, 0], ["Ge", "4d", 0.4566, 0.9573, 0.25], ["S", "4d", 0.1903, 0.4962, 0.25], ["S", "4d", 0.4219, 0.7716, 0.25], ["S", "8e", 0.2251, 0.63, 0.0556], ["S", "8e", 0.2285, 0.1656, 0.584], ["S", "8e", 0.3128, 0.0269, 0.1404]], "relaxed_in": "r²SCAN", "starting_structure": "a calculated one from the Materials Project"}, "values": {"host_band_gap_eV": 2.09, "stable_charges": [0, -1], "transition_levels": [{"charges": "0/-1", "above_valence_band_eV": 0.09, "below_conduction_band_eV": 2.0, "kind": "shallow acceptor"}], "formation_energy_with_fermi_level_at_valence_band_top_eV": {"0": 1.09, "-1": 1.18}, "formation_energy_with_fermi_level_in_mid_gap_eV": 0.14, "growth_for_these_energies": {"favours_the_defect": "most", "chemical_potentials_from_elements_at_0_K_eV": {"Cu": 0.0}, "in_equilibrium_with": ["the phases into which the crystal would decompose, in its place", "elemental Cu"]}}, "ground_state": {"method": "r²SCAN", "program": "our DFT code", "energy_above_hull_meV_per_atom": 24, "magnetic_order": "none"}, "notes_on_the_results": {"notes": ["Charges from +1 to −1 were calculated, in a supercell of 136 atoms whose images lie 12.2 Å apart. There, at one mean-value k-point, away from Γ, VASP relaxed ten defect structures with PBEsol, and then, with r²SCAN, the best at each charge that the defect held. A relaxation stops, often at its first step in the second functional, once it is predicted to gain under 4 meV more in the first or 8 meV in the second, and that gain is counted. One that runs out of steps may have up to 50 meV left. The size correction (after Kumagai and Oba) uses a static permittivity of 11.2 to 12.6 by axis. Of three sites it is on the one that is lowest at a charge of −1, by 0.06 and 0.15 eV in PBEsol. Its other charges were started only there, and on another site its levels may differ.", "Aligned by the mean electrostatic potential, HSE06's valence-band top lies 0.71 eV below r²SCAN's, and its conduction-band bottom 0.17 eV above r²SCAN's, whose gap is 1.21 eV with the supercell's settings. Unless it is said below, a deep level stays put while those edges move, so its depth changes by that edge's shift.", "The level (0/−1) is shallow: no deeper state of its hole was found by a search that began in PBEsol, and a hydrogen-like model with a calculated band mass of 0.91 free-electron masses binds it by roughly 0.09 eV.", "At a charge of −1, its 3 nearest S (at first 2.27 to 2.31 Å away) move about 0.1 Å outwards.", "These energies put the crystal 24 meV per atom above its competing phases of other formulas, which is within the functional's error, so it is taken as level with them, which narrows the chemical potentials' range or fixes them.", "With the Fermi level less than 0.91 eV below the conduction-band bottom its energy is below zero, so it would form until it had pushed the Fermi level back."], "on_the_method": {"known_error": "This sort of defect wasn't checked systematically, but donors' levels deeper than 0.1 eV were 0.4 eV from measured ones on average, and anion vacancies' 0.6 eV; formation energies were 0.5 eV off for Schottky and Frenkel pairs, nearly all in halides, and a like calculation of neutral oxygen vacancies was 0.8 eV off."}}, "run_times": {"this_property": ["Our DFT code, r²SCAN single point (68 atoms, 8 k-points): 21 s on 16 vCPUs (AMD EPYC).", "Our DFT code, HSE06 single point with band energies (68 atoms, 4 k-points, bands at 3 k-points): 11 min on 32 vCPUs (AMD EPYC).", "Our DFT code, r²SCAN single point with band energies (68 atoms, 20 k-points, bands at 4 k-points): 33 s on 16 vCPUs (AMD EPYC).", "Our DFT code, r²SCAN DFPT Γ-point phonons, permittivity and Born charges with their ground state (68 atoms, 24 k-points, further k-points of its own for the field's response): 22 min on 16 vCPUs (AMD EPYC).", "pydefect, finite-size charge corrections, 9 runs: 2 to 3 s each on 4 vCPUs (Intel Xeon), summing to 20 s.", "Its runs, timed or not, include those on the perfect crystal, and any on an element, but not those behind its hull of competing phases."]}}